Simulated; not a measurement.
{"formula": "Sr3Sn2As4", "space_group": "C2/c", "property": "band gap under pressure", "method": {"name": "r²SCAN+rVV10, from cells of slightly less and more volume with the shape and atoms relaxed, at 0 K", "program": "dft", "known_error": "In our tests of r²SCAN on nine mostly stiff crystals without moments, the gap's dE/d ln V was on average 1.0 eV from the measured one and its dE/dP 7 meV per GPa, though a soft crystal's error per GPa can be many times that."}, "notes": ["The slopes leave out spin–orbit coupling, which can change them."], "caution": "The crystal's structure or ground state is in some doubt; see the notes after the results.", "structure": {"cell": {"a": 9.704, "b": 17.387, "c": 7.518, "beta": 121.9}, "sites": [["Sr", "4e", 0, 0.0615, 0.25], ["Sr", "4e", 0, 0.5619, 0.25], ["Sr", "4e", 0, 0.8159, 0.25], ["Sn", "8f", 0.1655, 0.3252, 0.3452], ["As", "8f", 0.2397, 0.0554, 0.7549], ["As", "8f", 0.2459, 0.1914, 0.2528]], "relaxed_in": "r²SCAN+rVV10", "starting_structure": "a guess, made by putting other elements into another crystal's structure, and relaxing or resizing it with learned potentials"}, "values": {"gap_slope_with_pressure_meV_per_GPa": -64.8, "gap_slope_with_log_volume_eV": 2.76, "least_direct_gap_slope_with_log_volume_eV": 2.76, "hydrostatic_bulk_modulus_GPa": 42.6}, "ground_state": {"method": "r²SCAN+rVV10", "program": "dft", "energy_above_hull_meV_per_atom": 30, "band_gap_eV": 0.81, "band_gap_with_spin_orbit_eV": 0.79, "magnetic_order": "none"}, "notes_on_the_results": {"notes": ["With 2% less and more volume (steps of 0.02 in ln V), and the shape and atoms relaxed, the pressure changes by +0.89 and −0.81 GPa, which is a bulk modulus of 42.6 GPa. Each 1% of volume changes a by 0.30%, b by 0.35% and c by 0.38%, and the angles too.", "The r²SCAN+rVV10 gap changes by −56 meV when squeezed and by +55 meV when stretched, so dE/d ln V is 2.76 eV and dE/dP is −64.8 meV per GPa.", "The gap stays direct, so the least direct gap has nearly the same slope.", "The remaining notes are on the crystal's structure and ground state.", "The crystal lies 30 meV per atom above another structure of this formula, one from the Materials Project in space group P2_1/c.", "At its size, the gap in r²SCAN+rVV10 is typically 20 to 40% too narrow, by our tests, and can be under half the real one."]}, "run_times": {"this_property": ["r²SCAN+rVV10 relaxation in a fixed cell, 7 runs (18 atoms, 80 k-points): from 26 s (1 step) to 67 s (4 steps) on 16 vCPUs (Intel Xeon), summing to 5.6 min.", "r²SCAN+rVV10 single point with band energies, 3 runs (18 atoms, bands at 39 k-points): from 26 s to 45 s (both of those: 48 k-points) on 16 vCPUs (Intel Xeon), summing to 98 s.", "Together these used 1.9 vCPU-hours."]}}